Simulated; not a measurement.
{"series": "Responses to fields and strains: ZrO2 with 2n Y on cation sites and n anion vacancies, in a cell of 32 formula units, with the dopants filling adjacent cation planes in turn, normal to the polar phase's b axis, stress-free", "what_changes": "the number n", "about": "These values are gathered from the members' own records, and the series may have further members that aren't given here. A pair of members is compared in the methods that have both. The methods disagree on it if two put it in opposite orders, each by more than any stated margin, and it's otherwise too close to tell if one is within that margin. Signs are counted likewise. A percentage is null where the mean size is within the margin. Agreement between methods doesn't show that they're right.", "quantities": [{"quantity": "the polar phase's mean static permittivity", "methods_and_checks": ["DFT, for one domain at 0 K, from structures that the learned potential PET-MAD proposed. Each functional has its own relaxations. Against measurements, the static permittivity of stress-free cells in r²SCAN+rVV10 had errors of −31 to +145% (8 values) in HfO2 and its alloys and −11 to +27% (6 values) in ZrO2 and its alloys."], "members": [{"member": "n = 0 (Zr32O64)", "r²SCAN+rVV10": 25.0, "r²SCAN": 25.8, "PBEsol": 26.4, "LDA": 24.5, "HSE06": 24.8}, {"member": "n = 1 (Zr30Y2O63)", "r²SCAN+rVV10": 25.8, "r²SCAN": 26.6, "PBEsol": 27.1, "LDA": 25.5, "HSE06": 25.7}, {"member": "n = 2 (Zr28Y4O62)", "note": "In every method the polar cell lies 34 to 39% of the way from the pure phase to the tetragonal phase, so its piezoelectric constants can be far from an undistorted one's.", "r²SCAN+rVV10": 27.9, "r²SCAN": 28.1, "PBEsol": 29.2, "LDA": 36.4, "HSE06": 26.8}], "agreement": {"margin": 0.3, "all methods": {"on_each_member's_sign": {"agree": 3, "disagree": 0}, "on_each_pair's_order": {"agree": 3, "disagree": 0}}, "r²SCAN against r²SCAN+rVV10": {"on_each_member's_sign": {"agree": 3, "disagree": 0}, "on_each_pair's_order": {"agree": 3, "disagree": 0}, "mean_difference": 0.6, "mean_absolute_difference_as_percent_of_the_mean_size": 2.3, "mean_absolute_difference_in_changes_between_members_as_percent_of_their_mean_size": 20.7}, "PBEsol against r²SCAN+rVV10": {"on_each_member's_sign": {"agree": 3, "disagree": 0}, "on_each_pair's_order": {"agree": 3, "disagree": 0}, "mean_difference": 1.33, "mean_absolute_difference_as_percent_of_the_mean_size": 5.1, "mean_absolute_difference_in_changes_between_members_as_percent_of_their_mean_size": 3.4}, "LDA against r²SCAN+rVV10": {"on_each_member's_sign": {"agree": 3, "disagree": 0}, "on_each_pair's_order": {"agree": 3, "disagree": 0}, "mean_difference": 2.57, "mean_absolute_difference_as_percent_of_the_mean_size": 11.8, "mean_absolute_difference_in_changes_between_members_as_percent_of_their_mean_size": 310.3}, "HSE06 against r²SCAN+rVV10": {"on_each_member's_sign": {"agree": 3, "disagree": 0}, "on_each_pair's_order": {"agree": 3, "disagree": 0}, "mean_difference": -0.467, "mean_absolute_difference_as_percent_of_the_mean_size": 1.8, "mean_absolute_difference_in_changes_between_members_as_percent_of_their_mean_size": 34.5}}}, {"quantity": "the polar phase's e33, in C/m²", "methods_and_checks": ["DFT, for one domain at 0 K, from structures that the learned potential PET-MAD proposed. Each functional has its own relaxations. Signs are for an axis along the polarisation, as counted from the fluorite structure. This quantity wasn't checked against measurements in HfO2 or ZrO2."], "members": [{"member": "n = 0 (Zr32O64)", "r²SCAN+rVV10": -1.66, "r²SCAN": -1.48, "PBEsol": -1.56, "LDA": -1.78, "HSE06": -1.41}, {"member": "n = 1 (Zr30Y2O63)", "r²SCAN+rVV10": -1.72, "r²SCAN": -1.49, "PBEsol": -1.59, "LDA": -1.87, "HSE06": -1.38}, {"member": "n = 2 (Zr28Y4O62)", "note": "In every method the polar cell lies 34 to 39% of the way from the pure phase to the tetragonal phase, so its piezoelectric constants can be far from an undistorted one's.", "r²SCAN": -0.39, "PBEsol": -0.38, "LDA": 1.37, "HSE06": -0.36}]}, {"quantity": "the polar phase's d33 with its plane clamped, in pm/V", "methods_and_checks": ["DFT, for one domain at 0 K, from structures that the learned potential PET-MAD proposed. Each functional has its own relaxations. Signs are for an axis along the polarisation, as counted from the fluorite structure. This quantity wasn't checked against measurements in HfO2 or ZrO2."], "members": [{"member": "n = 0 (Zr32O64)", "r²SCAN+rVV10": -4.43, "r²SCAN": -3.9, "PBEsol": -4.29, "LDA": -4.76, "HSE06": -3.56}, {"member": "n = 1 (Zr30Y2O63)", "r²SCAN+rVV10": -4.77, "r²SCAN": -4.06, "PBEsol": -4.51, "LDA": -5.17, "HSE06": -3.6}, {"member": "n = 2 (Zr28Y4O62)", "note": "In every method the polar cell lies 34 to 39% of the way from the pure phase to the tetragonal phase, so its piezoelectric constants can be far from an undistorted one's.", "r²SCAN": -0.91, "PBEsol": -0.84, "LDA": 6.62, "HSE06": -0.8}]}, {"quantity": "the tetragonal phase's mean static permittivity", "methods_and_checks": ["DFT, for one domain at 0 K, from structures that the learned potential PET-MAD proposed. Each functional has its own relaxations. Against measurements, the static permittivity of stress-free cells in r²SCAN+rVV10 had errors of −31 to +145% (8 values) in HfO2 and its alloys and −11 to +27% (6 values) in ZrO2 and its alloys."], "members": [{"member": "n = 0 (Zr32O64)", "r²SCAN+rVV10": 48.7, "r²SCAN": 56.8, "PBEsol": 51.5, "LDA": 40.2, "HSE06": 52.3}, {"member": "n = 1 (Zr30Y2O63)", "r²SCAN+rVV10": 42.3, "r²SCAN": 48.3, "PBEsol": 45.3, "LDA": 36.8, "HSE06": 45.5}, {"member": "n = 2 (Zr28Y4O62)", "note": "In every method the tetragonal cell has distorted with the cell's own period, and only 48 to 76% of the Hf and Zr that could have eight bonds keep them. That can halve its permittivity.", "r²SCAN+rVV10": 32.9, "r²SCAN": 34.8, "PBEsol": 36.5, "LDA": 31.2, "HSE06": 28.9}], "agreement": {"all methods": {"on_each_member's_sign": {"agree": 3, "disagree": 0}, "on_each_pair's_order": {"agree": 3, "disagree": 0}}, "r²SCAN against r²SCAN+rVV10": {"on_each_member's_sign": {"agree": 3, "disagree": 0}, "on_each_pair's_order": {"agree": 3, "disagree": 0}, "mean_difference": 5.33, "mean_absolute_difference_as_percent_of_the_mean_size": 12.9, "mean_absolute_difference_in_changes_between_members_as_percent_of_their_mean_size": 39.2}, "PBEsol against r²SCAN+rVV10": {"on_each_member's_sign": {"agree": 3, "disagree": 0}, "on_each_pair's_order": {"agree": 3, "disagree": 0}, "mean_difference": 3.13, "mean_absolute_difference_as_percent_of_the_mean_size": 7.6, "mean_absolute_difference_in_changes_between_members_as_percent_of_their_mean_size": 5.1}, "LDA against r²SCAN+rVV10": {"on_each_member's_sign": {"agree": 3, "disagree": 0}, "on_each_pair's_order": {"agree": 3, "disagree": 0}, "mean_difference": -5.23, "mean_absolute_difference_as_percent_of_the_mean_size": 12.7, "mean_absolute_difference_in_changes_between_members_as_percent_of_their_mean_size": 43.0}, "HSE06 against r²SCAN+rVV10": {"on_each_member's_sign": {"agree": 3, "disagree": 0}, "on_each_pair's_order": {"agree": 3, "disagree": 0}, "mean_difference": 0.933, "mean_absolute_difference_as_percent_of_the_mean_size": 8.7, "mean_absolute_difference_in_changes_between_members_as_percent_of_their_mean_size": 48.1}}}, {"quantity": "the monoclinic phase's mean static permittivity", "methods_and_checks": ["DFT, for one domain at 0 K, from structures that the learned potential PET-MAD proposed. Each functional has its own relaxations. Against measurements, the static permittivity of stress-free cells in r²SCAN+rVV10 had errors of −31 to +145% (8 values) in HfO2 and its alloys and −11 to +27% (6 values) in ZrO2 and its alloys."], "members": [{"member": "n = 0 (Zr32O64)", "r²SCAN+rVV10": 19.8, "r²SCAN": 20.1, "PBEsol": 20.6, "LDA": 19.5, "HSE06": 19.2}, {"member": "n = 1 (Zr30Y2O63)", "r²SCAN+rVV10": 19.5, "r²SCAN": 19.9, "PBEsol": 20.4, "LDA": 19.2, "HSE06": 19.2}, {"member": "n = 2 (Zr28Y4O62)", "r²SCAN+rVV10": 19.3, "r²SCAN": 19.7, "PBEsol": 20.1, "LDA": 18.9, "HSE06": 19.0}], "agreement": {"margin": 0.2, "all methods": {"on_each_member's_sign": {"agree": 3, "disagree": 0}, "on_each_pair's_order": {"agree": 0, "disagree": 0, "too_close_to_tell": 3}}, "r²SCAN against r²SCAN+rVV10": {"on_each_member's_sign": {"agree": 3, "disagree": 0}, "on_each_pair's_order": {"agree": 1, "disagree": 0, "too_close_to_tell": 2}, "mean_difference": 0.367, "mean_absolute_difference_as_percent_of_the_mean_size": 1.9, "mean_absolute_difference_in_changes_between_members_as_percent_of_their_mean_size": 20.0}, "PBEsol against r²SCAN+rVV10": {"on_each_member's_sign": {"agree": 3, "disagree": 0}, "on_each_pair's_order": {"agree": 1, "disagree": 0, "too_close_to_tell": 2}, "mean_difference": 0.833, "mean_absolute_difference_as_percent_of_the_mean_size": 4.3, "mean_absolute_difference_in_changes_between_members_as_percent_of_their_mean_size": 20.0}, "LDA against r²SCAN+rVV10": {"on_each_member's_sign": {"agree": 3, "disagree": 0}, "on_each_pair's_order": {"agree": 2, "disagree": 0, "too_close_to_tell": 1}, "mean_difference": -0.333, "mean_absolute_difference_as_percent_of_the_mean_size": 1.7, "mean_absolute_difference_in_changes_between_members_as_percent_of_their_mean_size": 20.0}, "HSE06 against r²SCAN+rVV10": {"on_each_member's_sign": {"agree": 3, "disagree": 0}, "on_each_pair's_order": {"agree": 0, "disagree": 0, "too_close_to_tell": 3}, "mean_absolute_difference_as_percent_of_the_mean_size": 2.0, "mean_absolute_difference_in_changes_between_members_as_percent_of_their_mean_size": 60.0}}}]}